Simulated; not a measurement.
{"formula": "Ag7Zn3", "space_group": "C2/m", "property": "orbital make-up of the electronic states", "method": {"name": "r²SCAN, with Löwdin's projections of the states", "program": "our DFT code", "known_error": "In our tests on 61 crystals, our DFT code and VASP agreed within 0.05 eV on a centre and 1 point on a share nine times in ten, but another choice of orbitals often changes a share by 10 to 60% of itself, and typically moves a centre by 0.1 eV, or by 0.3 for an early metal's d and 0.7 for a metal's p."}, "notes": ["Our DFT code projects the states on free atoms' orbitals, made orthogonal by Löwdin's method, and our own script averages over energy, so counts and shares are approximate.", "A shell's centre is the mean energy of the middle 80% of its filled states, over all its element's atoms, and its marks are the means around their 10% and 90% points. Its count includes its share of the bonds, so a formally empty shell has one too.", "In our tests against measurement (in arXiv:1505.05245 and arXiv:2007.11150), r²SCAN put the d states of Zn and Cd 1.6 to 3.2 eV too high.", "Energies are from the Fermi level, and states are counted down to −12 eV, or −17 for Zn 3d. A shell may have gaps between its marks, so its centre is a mean and needn't be a level. Weight in a distant band can pull a mark far out, and the centre too.", "Densities of states are of both spins, and are converged to about 5%, except beside narrow peaks and in dips. Those at the Fermi level are averaged over about 0.1 eV, so beside a steep edge they take in its tail."], "caution": "Some of these results are doubtful; see the notes after them.", "values": {"filled_shells": {"Ag 4d": {"electrons_per_atom": 9.9, "centre_eV": -5.11, "lower_mark_eV": -6.5, "upper_mark_eV": -3.9}, "Zn 3d": {"electrons_per_atom": 10.0, "centre_eV": -7.75, "lower_mark_eV": -7.9, "upper_mark_eV": -7.0}}, "states_at_the_fermi_level_per_eV_per_atom": 0.27, "mean_states_per_eV_per_atom_in_ranges_from_the_fermi_level": {"−1.5 to 0 eV": 0.26, "−0.3 to 0 eV": 0.26, "0 to 0.3 eV": 0.26, "0 to 1.5 eV": 0.25}, "shares_at_the_fermi_level_percent": {"Ag 4d": 11, "the rest": 89}, "states_at_the_fermi_level_per_eV_per_atom_of_its_element": {"Ag 4d": 0.041, "Zn 3d": 0.004}}, "structure": {"cell": {"a": 14.429, "b": 4.084, "c": 5.66, "beta": 102.27}, "sites": [["Ag", "2a", 0, 0, 0], ["Ag", "4i", 0.2028, 0, 0.6149], ["Ag", "4i", 0.3917, 0, 0.1756], ["Ag", "4i", 0.4055, 0, 0.6826], ["Zn", "2c", 0, 0, 0.5], ["Zn", "4i", 0.1981, 0, 0.1149]], "relaxed_in": "r²SCAN", "starting_structure": "a calculated one from the Alexandria database"}, "ground_state": {"method": "r²SCAN", "program": "our DFT code", "energy_above_hull_meV_per_atom": 17, "magnetic_order": "none"}, "notes_on_the_results": {"notes": ["Within 1.5 eV of the Fermi level the density of states, per eV and atom and averaged over about 0.1 eV, is highest (0.28) at −0.70 eV. Within 1.5 eV of the Fermi level it is lowest (0.22) at the lower end of that range.", "The rest of the states lies in shells that aren't named, such as most elements' outer s, or in no orbital, as between the atoms. At the Fermi level it is so large that the named shells are a poor description. Most metals' empty p shells aren't projected on, so their neighbours' counts and shares take in part of that weight."]}, "run_times": {"this_property": ["Our DFT code, r²SCAN single point with density of states (10 atoms, 567 k-points, 3,468-point k-mesh for the density of states): 54 s on 16 vCPUs (AMD EPYC)."]}}